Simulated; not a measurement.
{"formula": "LaPtP", "space_group": "P-6m2", "property": "plasma frequency and Fermi velocity", "method": {"name": "r²SCAN", "program": "The DFT code and BoltzTraP2 26.3.1", "known_error": "In our tests on 28 metals, its plasma frequencies missed the measured ones by 13% in the median and were mostly too high, most of all in the magnets Fe and FeSn, at 1.7 and 2.6 times the measured."}, "notes": ["BoltzTraP2 interpolated the bands from 270 irreducible k-points. The sums over the Fermi surface are at 300 K, without spin–orbit coupling. The plasma frequency is Drude's, unscreened. All electrons are taken to have one mean free path λ, which isn't calculated. Correlations that make electrons heavier are left out."], "structure": {"cell": {"a": 4.23, "c": 4.109}, "sites": [["La", "1a", 0, 0, 0], ["Pt", "1d", "1/3", "2/3", 0.5], ["P", "1f", "2/3", "1/3", 0.5]], "relaxed_in": "r²SCAN", "starting_structure": "a calculated one from the Alexandria database"}, "values": {"plasma_frequency_eV": 2.58, "rms_fermi_velocity_1e5_m_per_s": 3.6, "resistivity_times_mean_free_path_1e-16_ohm_m2": 32.2, "lowest_plasma_frequency_eV": 2.14, "highest_plasma_frequency_eV": 2.77, "resistivity_times_mean_free_path_along_best_axis_1e-16_ohm_m2": 29.6, "resistivity_times_mean_free_path_along_worst_axis_1e-16_ohm_m2": 33.8}, "ground_state": {"method": "r²SCAN", "program": "dft", "energy_above_hull_meV_per_atom": 0, "magnetic_order": "none"}, "notes_on_the_results": {"notes": ["The plasma frequency is 2.77 eV in the ab plane and 2.14 along c, with a root mean square of 2.58. On their own k-mesh, these sums have 0.42 states per eV and atom at the Fermi level.", "The resistivity times λ is 33.8 × 10⁻¹⁶ Ω m² in the ab plane and 29.6 along c, with a harmonic mean of 32.2."]}, "run_times": {"this_property": ["r²SCAN single point with band energies, 3 runs (3 atoms, 810 k-points): from 9 s (bands at 96 k-points) to 11 s (bands at 320 k-points) on 4 vCPUs (AMD EPYC), summing to 29 s.", "BoltzTraP2, band interpolation and Boltzmann transport, 2 runs (3 atoms, 3 bands): 7 s (96 irreducible k-points) and 7 s (270 irreducible k-points) on 4 vCPUs (Intel Xeon).", "Together these used 2.9 vCPU-minutes."]}}